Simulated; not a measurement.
{"material": "amorphous Hf₄₂Ti₃₅La₁₈Si₅ oxide", "nominal_atomic_percent": {"Hf": 14.43, "La": 6.19, "O": 65.64, "Si": 1.72, "Ti": 12.03}, "how_its_cells_were_made": "The learned potential PET-MAD-S 1.6 cooled 6 melts of about 99 atoms (starting temperature 3700 to 4400 K) at 82 to 98 K/ps, with its pressure corrected to DFT's, to 45% of their starting temperature, and then to 300 K in a few ps. VASP, in r²SCAN+rVV10 without spin, then relaxed each glass's atoms and volume at 0 K. Springs kept the hot anions from pairing. So fast a quench leaves more disorder than a real glass has, and the composition may really crystallise or unmix.", "cell": "Number 5 of 6. One cell's values scatter about the glass's.", "atoms_in_the_cell": {"Hf": 14, "La": 6, "O": 65, "Si": 2, "Ti": 12}, "structure": {"method": "A learned potential's quench, last relaxed in r²SCAN+rVV10 by our DFT code.", "cubic_cell_side_angstrom": 10.773, "positions_angstrom": {"Hf": [[0.57, 10.14, 10.61], [7.14, 6.65, 2.27], [1.95, 10.37, 3.29], [8.59, 9.58, 7.75], [8.4, 8.96, 0.15], [4.69, 5.12, 4.98], [0.35, 3.4, 6.01], [2.89, 7.77, 4.85], [3.17, 3.41, 7.66], [10.36, 7.59, 2.75], [4.9, 2.15, 9.97], [10.49, 4.04, 2.76], [7.33, 7.09, 5.66], [5.26, 9.68, 5.56]], "La": [[1.82, 10.53, 7.16], [4.33, 9.45, 1.31], [0.79, 3.02, 10.16], [8.16, 1.6, 1.04], [4.66, 6.06, 10.48], [7.98, 2.62, 5.03]], "O": [[6.25, 5.37, 3.6], [8.73, 6.76, 7.23], [1.24, 3.07, 1.67], [3.31, 4.64, 1.56], [7.04, 8.91, 6.48], [3.02, 2.86, 9.62], [9.52, 3.65, 7.42], [0.84, 7.58, 4.4], [3.2, 5.31, 6.51], [10.29, 5.29, 10.05], [4.48, 1.66, 7.9], [4.76, 0.15, 10.15], [6.48, 5.29, 6.14], [7.14, 9.38, 9.29], [0.27, 6.89, 8.46], [4.63, 3.31, 6.08], [5.5, 10.04, 3.53], [5.55, 7.44, 1.49], [1.44, 3.57, 4.18], [9.36, 3.65, 1.08], [6.96, 10.14, 1.27], [8.5, 8.37, 2.2], [2.62, 7.02, 0.92], [9.19, 7.23, 4.69], [6.88, 7.97, 3.92], [8.05, 4.69, 9.13], [10.0, 1.72, 5.66], [4.48, 8.35, 9.97], [5.88, 0.87, 5.74], [3.01, 1.3, 3.06], [9.5, 2.04, 9.79], [9.56, 10.57, 0.71], [1.02, 0.22, 4.94], [6.03, 6.54, 8.51], [0.92, 5.8, 2.42], [1.95, 2.18, 6.67], [6.92, 2.07, 9.73], [1.04, 0.68, 9.24], [4.42, 9.75, 7.44], [3.25, 9.77, 5.17], [7.09, 2.72, 2.91], [4.84, 7.43, 5.43], [2.55, 6.11, 9.25], [5.09, 2.57, 1.11], [6.71, 4.89, 1.05], [9.67, 4.12, 4.58], [1.27, 4.22, 7.98], [6.84, 2.86, 7.18], [2.86, 8.63, 3.01], [9.18, 5.83, 2.21], [9.94, 1.86, 3.02], [8.22, 0.04, 4.09], [0.02, 8.0, 0.73], [0.2, 5.62, 6.39], [1.95, 10.45, 1.22], [9.69, 9.2, 9.35], [8.02, 6.93, 0.15], [3.25, 6.1, 3.66], [10.2, 9.19, 6.56], [5.07, 4.11, 8.89], [10.73, 9.71, 3.09], [4.39, 3.64, 3.62], [8.41, 0.72, 7.62], [1.87, 7.78, 6.65], [1.72, 8.77, 9.57]], "Si": [[2.54, 5.94, 2.15], [5.49, 2.08, 6.72]], "Ti": [[9.76, 5.45, 8.13], [5.27, 9.56, 9.02], [8.68, 5.19, 0.21], [5.78, 3.76, 2.33], [2.66, 3.02, 2.88], [8.34, 2.32, 8.51], [10.09, 0.48, 4.17], [1.21, 7.23, 10.19], [7.23, 9.66, 3.07], [6.49, 4.96, 8.05], [10.56, 7.47, 5.95], [1.82, 6.12, 7.57]]}}, "density": {"method": "The volume that VASP's r²SCAN+rVV10 gave after the learned potential's quench.", "known_error": "It was 4% from the measured density (root mean square) in 45 oxide glasses and dense films.", "g_per_cm3": 6.65}, "thermal_conductivity": {"method": "Calculated by the harmonic theory of Allen and Feldman, in r²SCAN+rVV10 without spin, by our plane-wave PAW DFT code. That relaxed the cell's atoms again at its volume, to 0.003 eV/Å, and found its force constants by perturbation theory, at 500 eV and Γ. They were interpolated to 4×4×4 wavevectors, with the long-ranged forces of the Born charges. A mode's diffusivity sums its couplings to the others by the heat flux, and we gave that sum's delta function a Gaussian's standard deviation of 1.1 meV, which is four spacings of the lower half of the modes. The modes have Bose–Einstein statistics, and the structure is frozen at every temperature. Anharmonicity, the long free paths of sound waves, any electrons' heat and a film's interfaces are left out.", "known_error": "It usually reads low, and it failed its check on films. For about 55 bulk oxide glasses at room temperature, it gave a median 0.8 of the measured value, and 0.65 to 1.1 for eight in ten. About a quarter of those were measured as diffusivities, which we multiplied by our own heat capacities. For 19 oxide and nitride films the median was 0.8 too, but that range was 0.5 to 1.6, and it predicted the changes between one laboratory's films no better than assuming none. In–Zn and In–Ga–Zn oxides read 0.45 to 0.75, and no oxide of Hf or Zr could be checked. Other temperatures are nearly unchecked, and the cold values can be much lower still, as Si₃N₄'s was at 100 K.", "at_300_k_w_per_m_k": 0.781, "along_x_y_and_z_at_300_k_w_per_m_k": [0.755, 0.743, 0.846], "by_temperature_w_per_m_k": {"100 K": 0.381, "150 K": 0.529, "200 K": 0.641, "250 K": 0.723, "300 K": 0.781, "400 K": 0.856, "500 K": 0.897, "600 K": 0.922}}, "dielectric_response": {"method": "Perturbation theory in r²SCAN+rVV10 by our DFT code, on a shifted 2×2×2 mesh, with the ions' part from the harmonic modes at Γ. One soft mode can dominate that part in a cell.", "known_error": "These weren't themselves checked against measurements. In 356 oxide cells both constants were a median 2% above those of a method in VASP, whose static constant erred by about 25% against measured oxides. That one was 1.6 to 1.8 times too high for five of nine films with much La or Zr, and only 0.4 to 0.6 of the four highest measured constants, those of Nb₂O₅, SrTa₂O₆, LaLuO₃ and a bismuth borate.", "electronic_dielectric_constant": 4.5, "static_dielectric_constant": 20.7, "mean_born_charges_e": {"Hf": 5.06, "La": 4.45, "O": -2.46, "Si": 3.51, "Ti": 4.59}}, "run_times": ["r²SCAN+rVV10 relaxation, perturbation theory with a field and Allen–Feldman sums in our DFT code (99 atoms): 807 s on 16 vCPUs (AMD EPYC)."]}